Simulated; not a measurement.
{"formula": "BaAu5", "space_group": "P6/mmm", "property": "surface energy and work function", "of": {"face": "(0 0 0 1)", "termination": "half a plane of Au, with BaAu2 at 2.27 Å beneath it as cut"}, "method": {"name": "r²SCAN on a slab", "program": "dft", "known_error": "In our r²SCAN tests, work functions were 0.2 eV too low on average and up to 0.7 (37 faces of 16 crystals), and five elements' mean surface energies within 21% of measurement; compounds' are untested."}, "notes": ["The surface stress is rough: in our test on one face of a metal, it went from 0.8 to 1.9 N/m with the mesh and the thickness.", "The cut leaves half of one plane on each side, and a face that ends in a whole plane can have very different values.", "The cut breaks 27.2 Au–Au (2.82 to 2.91 Å) and 20.4 Ba–Au (3.69 Å) bonds per nm², for the two new faces together.", "The slab is bare and stoichiometric. A learned potential (PET-OMat) chose its cut and starting positions, from which r²SCAN relaxed it. A reconstruction may have been missed, and no other thickness was tried.", "The values leave out spin–orbit coupling."], "caution": "Some of these results are doubtful; see the notes after them.", "structure": {"cell": {"a": 5.829, "c": 4.538}, "sites": [["Ba", "1a", 0, 0, 0], ["Au", "2c", "1/3", "2/3", 0], ["Au", "3g", 0.5, 0, 0.5]], "relaxed_in": "r²SCAN", "starting_structure": "a measured one from the Crystallography Open Database", "slab": {"atoms": 48, "thickness_A": 18.2, "surface_cell": {"a": 5.83, "b": 10.1, "gamma": 90.0}}}, "values": {"surface_energy_J_per_m2": 0.92, "work_function_eV": 4.0, "tensile_surface_stress_averaged_over_directions_N_per_m": 1.4, "outer_atoms_move_out_from_slab_middle_A": {"Au": {"least": -0.34, "greatest": -0.13}}}, "ground_state": {"method": "r²SCAN", "program": "dft", "energy_above_hull_meV_per_atom": 0, "magnetic_order": "none"}, "notes_on_the_results": {"notes": ["Relaxing moves Ba atoms by up to 1.0 Å, so the values are of a face that has rearranged, and may no longer end as it was cut.", "Another cut of this face gives 0.89 J/m², as the mean of its two sides."]}, "run_times": {"this_property": ["The learned potential PET-OMat, first guess at the structure, which DFT may not use (6 atoms): 8 s on 4 vCPUs (Intel Xeon).", "The learned potential PET-OMat, screening and relaxations of candidate slabs, 4 runs (at most 112 atoms): from 40 s (1 face) to 4.1 min (12 faces) on 16 vCPUs, summing to 6.5 min.", "r²SCAN relaxation in a fixed cell, 7 runs (cell with vacuum): from 42 s (24 atoms, 49 k-points, 4 steps) to 4.4 min (60 atoms, 15 k-points, 4 steps) on 16 vCPUs (Intel Xeon), summing to 16 min.", "r²SCAN single point, 11 runs: from 14 s (24 atoms, 100 k-points, cell with vacuum) to 5.5 min (48 atoms, 60 k-points, cell with vacuum) on 16 vCPUs, summing to 17 min.", "r²SCAN single point, 3 runs (6 atoms): from 28 s (1,500 k-points) to 1.7 min (1,728 k-points) on 4 vCPUs (Intel Xeon), summing to 3.7 min.", "Together these used 11 vCPU-hours.", "These runs were for 7 cuts of its faces together."]}}